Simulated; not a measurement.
{"formula": "SrTeO4", "space_group": "P2/c", "property": "Bader charges", "method": {"name": "r²SCAN, with Bader's analysis of the density", "program": "our DFT code", "known_error": "In our tests on over 100 crystals, our DFT code's and VASP's mean charges of an element differed by 0.01 e in the median, and by about 0.3 e at most, in perchlorates, where our DFT code's match a calculation with all the electrons."}, "notes": ["A Bader charge is not an oxidation state: in a salt it's usually smaller, and in an alloy it also counts how the atoms share the space.", "Our own script averages the atoms' charges, and gives any maximum of the density on a bond between two like atoms of a non-metal or metalloid to those atoms.", "The values leave out spin–orbit coupling.", "The remaining notes are on the crystal's structure and ground state.", "The gap in r²SCAN is typically 20 to 30% too narrow, by our tests."], "values": {"mean_charges_e": {"Sr": 1.68, "Te": 3.37, "O": -1.26}, "mean_basin_volumes_Å3": {"Sr": 16.8, "Te": 9.2, "O": 15.4}}, "structure": {"cell": {"a": 5.471, "b": 6.084, "c": 5.274, "beta": 93.17}, "sites": [["Sr", "2e", 0, 0.1851, 0.25], ["Te", "2f", 0.5, 0.6529, 0.25], ["O", "4g", 0.2623, 0.1499, 0.6396], ["O", "4g", 0.3123, 0.4122, 0.0564]], "relaxed_in": "r²SCAN", "starting_structure": "a guess, made by putting other elements into another crystal's structure, and relaxing or resizing it with learned potentials"}, "ground_state": {"method": "r²SCAN", "program": "our DFT code", "energy_above_hull_meV_per_atom": 69, "magnetic_order": "none"}, "notes_on_the_results": {"notes": ["The remaining notes are on the crystal's structure and ground state.", "The crystal lies 69 meV per atom above another structure of this formula, a measured one (COD 2020520) in space group Pbcn."]}, "run_times": {"this_property": ["Our DFT code, r²SCAN single point with Bader charges (12 atoms, 224 k-points): 21 s on 4 vCPUs (AMD EPYC)."]}}